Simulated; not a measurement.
{"formula": "CsAg3Cl6", "space_group": "P1", "property": "electric field gradients and quadrupole couplings", "method": {"name": "r²SCAN+rVV10", "program": "dft", "known_error": "In our tests on 74 crystals, 83 quadrupole couplings of various elements lay typically 10% from the measured ones, and within 25% four times in five, though small ones can be far off."}, "notes": ["The gradients are for atoms at rest. Vzz is the tensor's principal value of largest size. A coupling is the size of eQVzz/h, for the isotope's tabulated quadrupole moment Q (Stone, IAEA, INDC(NDS)-0833, 2021). A site's number counts its element's sites in the structure's order."], "caution": "Some of these results are doubtful; see the notes after them.", "structure": {"cell": {"a": 6.853, "b": 6.916, "c": 7.224, "alpha": 93.88, "beta": 115.96, "gamma": 118.35}, "sites": [["Cs", "1a", 0, 0, 0], ["Ag", "1a", 0.0894, 0.5634, 0.6301], ["Ag", "1a", 0.465, 0.239, 0.7121], ["Ag", "1a", 0.5011, 0.7432, 0.2474], ["Cl", "1a", 0.0243, 0.1559, 0.4991], ["Cl", "1a", 0.3416, 0.8617, 0.4669], ["Cl", "1a", 0.4647, 0.9663, -0.0009], ["Cl", "1a", 0.5334, 0.5171, 1.0004], ["Cl", "1a", 0.6271, 0.539, 0.4836], ["Cl", "1a", 0.9383, 0.4351, 0.9161]], "relaxed_in": "r²SCAN+rVV10", "starting_structure": "a calculated one from the Alexandria database"}, "values": {"sites": {"Cs": {"Vzz_1e21_V_per_m2": 5.42, "asymmetry": 0.58, "isotope": "133Cs", "quadrupole_coupling_size_MHz": 0.45, "highest_NQR_line_MHz": 0.093}, "Ag1": {"Vzz_1e21_V_per_m2": 3.45, "asymmetry": 0.39}, "Ag2": {"Vzz_1e21_V_per_m2": 4.45, "asymmetry": 0.44}, "Ag3": {"Vzz_1e21_V_per_m2": 4.61, "asymmetry": 0.76}, "Cl1": {"Vzz_1e21_V_per_m2": 13.7, "asymmetry": 0.71, "Vzz_axis": "towards a neighbouring Ag", "isotope": "35Cl", "quadrupole_coupling_size_MHz": 27.2, "highest_NQR_line_MHz": 14.7}, "Cl2": {"Vzz_1e21_V_per_m2": -13.1, "asymmetry": 0.88, "Vzz_axis": "at 86° to its shortest bond (to Ag)", "isotope": "35Cl", "quadrupole_coupling_size_MHz": 25.9, "highest_NQR_line_MHz": 14.6}, "Cl3": {"Vzz_1e21_V_per_m2": 15.7, "asymmetry": 0.45, "Vzz_axis": "towards a neighbouring Ag", "isotope": "35Cl", "quadrupole_coupling_size_MHz": 31.1, "highest_NQR_line_MHz": 16.1}, "Cl4": {"Vzz_1e21_V_per_m2": 29.7, "asymmetry": 0.05, "Vzz_axis": "towards a neighbouring Ag", "isotope": "35Cl", "quadrupole_coupling_size_MHz": 58.6, "highest_NQR_line_MHz": 29.3}, "Cl5": {"Vzz_1e21_V_per_m2": 17.1, "asymmetry": 0.43, "Vzz_axis": "towards a neighbouring Ag", "isotope": "35Cl", "quadrupole_coupling_size_MHz": 33.7, "highest_NQR_line_MHz": 17.4}, "Cl6": {"Vzz_1e21_V_per_m2": 16.0, "asymmetry": 0.51, "Vzz_axis": "towards a neighbouring Ag", "isotope": "35Cl", "quadrupole_coupling_size_MHz": 31.7, "highest_NQR_line_MHz": 16.5}}}, "ground_state": {"method": "r²SCAN+rVV10", "program": "dft", "energy_above_hull_meV_per_atom": 59, "magnetic_order": "none"}, "notes_on_the_results": {"notes": ["By Löwdin's projections, Cl4's p orbital along the axis of Vzz holds 1.53 electrons, and the two across it 1.93 each on average; Cl5's p orbital along the axis of Vzz holds 1.66 electrons, and the two across it 1.91 each on average; Cl6's p orbital along the axis of Vzz holds 1.68 electrons, and the two across it 1.89 each on average. These counts move charge from anions to cations, so they compare only between sites with like neighbours, and to about 0.03 electron. In our tests such counts followed large changes of a gradient, but not always those of about 10%.", "At Cs, Ag1, Ag2 and Ag3, a coarser mesh of k-points may change the gradient by up to a quarter, or by 0.04 × 10²¹ V/m² where it is small.", "Where the asymmetry is near 1, Vzz's sign and axis say little.", "The remaining notes are on the crystal's structure and ground state.", "The ground state's bands, in r²SCAN+rVV10, touch or overlap only slightly, and that functional can close a real gap."]}, "run_times": {"this_property": ["r²SCAN+rVV10 single point with electric field gradients, 2 runs (10 atoms): 88 s (810 k-points) and 2.5 min (1,584 k-points) on 16 vCPUs (Intel Xeon).", "r²SCAN+rVV10 single point (10 atoms, 392 k-points): 56 s on 16 vCPUs (Intel Xeon).", "Together these used 78 vCPU-minutes."]}}